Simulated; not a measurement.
{"step": "H in the O vacancy → the vacancy + H on a nearby anion, in a cell of charge +1", "site": "a vacancy of O", "place": "0.1 Å into the amorphous Al₂O₃ from interface 1, amorphous HfO₂ under amorphous Al₂O₃", "stack": "amorphous HfO₂ on amorphous Al₂O₃", "series": ["the reactions of one O vacancy (at O221, a vacancy of O) in a stack of amorphous HfO₂ on amorphous Al₂O₃, by the reagent", "the step H in the O vacancy → the vacancy + H on a nearby anion, in a cell of charge +1, at the O vacancy of amorphous HfO₂ in a stack of amorphous HfO₂ on amorphous Al₂O₃, by its depth at interface 1, amorphous HfO₂ under amorphous Al₂O₃", "H in the O vacancy → the vacancy + H on a nearby anion, in a cell of charge +1, at the vacancy that O221 leaves in a stack of amorphous HfO₂ on amorphous Al₂O₃, and in stacks made from the same glass, by the share of Zr among Hf and Zr"], "model": "The clean cell has 250 atoms and is 11.0 × 11.0 Å in the plane. It repeats 12 Å of amorphous HfO₂ and 11 Å of amorphous Al₂O₃, with no vacuum. The periodic stack has 12 Å of amorphous HfO₂ and 11 Å of amorphous Al₂O₃, with two abrupt interfaces and no hydrogen. Both glasses were melted and quenched together, with walls to keep their cations from mixing, on the learned potential NEP89, and then annealed on the learned potential PET-MAD, while a restraint kept the layers from polarising along the normal. This one was chosen from 8 that r²SCAN relaxed, by their energies, gaps, built-in fields and odd coordinations. r²SCAN aged it by keeping whichever of 210 local disturbances lowered it, and relaxed its atoms and its period at a fixed area. It is one model of many possible local structures.", "method": "Plane-wave PAW DFT in our DFT code, with waves that fade out about a cutoff of 510 eV and end at 561, the one k-point (¼, ¼, ¼) and 0.01 eV of Gaussian smearing. A model of springs sketched routes for this step, with its possible partners and the sides from which they meet. A learned potential followed those, and proposed 4 routes. The meta-GGA r²SCAN took a single point at each one's top, and relaxed the ends of the lowest 2, with all atoms free in a fixed lattice. It ran a climbing-image nudged elastic band of five inner images on 1 of them. The screened hybrid HSE06 then relaxed that route's ends and band again. The values in the double range-separated hybrid HISS are single points on HSE06's structures. A charge's periodic images are removed by this study's own solution of Komsa and Pasquarello's model for layered dielectrics. A band edge is the bulk's in the same functional, lined up by the potential in its layer. Every functional's start, top and end were solved with a search for lower electronic states. This is one step at one site of one model, and another mechanism can be lower. The energies have no vibrations, tunnelling or temperature.", "known_errors": "Against 10 measured activation energies of H₂'s reaction with dangling bonds and of the H's loss, with zero-point terms, HSE06 was 0.35 eV off on average (16% of their size). That missed our marks, but beat predicting no change between like cases. The others' mean misses were: HISS 0.36 eV (17%), r²SCAN 0.39 eV (18%). At the Si and Ge of a channel, its barriers counted from H₂ in the gas were on average 0.33 eV too low (21%), and its energies to free an H atom 0.48 eV too high (18%). Some of the measured barriers count from H₂ dissolved in the oxide, which could move that first error by 0.1 eV (6%) either way. Those are all in Si, SiGe, SiC or SiO₂, and no other material's, passivant's or step's energy was checked. In 162 cases drawn at random, a wider search from another seed found a top over 0.1 eV lower in r²SCAN for 11, by up to 1.05 eV (65% of its barrier). In 124 cases, VASP's r²SCAN barrier on the same structures differed by 0.01 eV on average (0.9%).", "conventions": "The reaction energy is the end's less the start's. Each is this route's own local minimum, with the reactants or the products side by side, and their lowest form can lie well under it. Atoms keep their numbers in the clean stack, but for added ones and the site's own H, which follow those, and z runs across the layers. Each near atom is given in one periodic image, so a bond may cross the cell's edge. An IAO charge is an atom's charge in our DFT code's intrinsic atomic orbitals. This thin cell's gap is wider than the bulk's, so it can hold a carrier on atoms that it would leave in a thick layer.", "bonds_in_HSE06": {"broken": ["Hf2–H251", "O116–Al123", "Al123–H251"], "formed": ["O115–Al126", "O116–H251"]}, "barrier_eV": {"HSE06": 2.07, "HISS": 2.28, "r²SCAN": 2.15}, "reverse_barrier_eV": {"HSE06": 0.13, "HISS": 0.18, "r²SCAN": 0.05}, "reaction_energy_eV": {"HSE06": 1.94, "HISS": 2.1, "r²SCAN": 2.1}, "agreement_of_the_functionals": {"spread_of_the_barrier": "0.21 eV, or 10% of HSE06's barrier", "all_give_the_reaction_energy_one_sign": true}, "paths": {"HSE06": {"distance_along_it_angstrom": [0.0, 0.41, 1.0, 1.49, 1.98, 2.23, 2.51], "uncorrected_energy_eV": [0.0, 0.03, 0.31, 1.13, 2.05, 1.95, 1.9], "lengths_angstrom": {"Hf2–H251": [2.2, 2.16, 2.15, 2.38, 2.69, 2.86, 2.99], "O115–Al126": [2.6, 2.36, 2.28, 2.27, 2.26, 2.26, 2.22], "O116–Al123": [2.0, 2.08, 2.38, 2.48, 2.48, 2.51, 2.57], "O116–H251": [2.46, 2.44, 2.21, 1.76, 1.2, 1.04, 1.0], "Al123–H251": [1.72, 1.7, 1.68, 1.72, 1.91, 2.06, 2.18]}}, "r²SCAN": {"distance_along_it_angstrom": [0.0, 0.4, 0.83, 1.19, 1.6, 2.03, 2.43], "uncorrected_energy_eV": [0.0, 0.03, 0.19, 0.55, 1.44, 2.14, 2.07], "lengths_angstrom": {"Hf2–H251": [2.21, 2.17, 2.13, 2.23, 2.46, 2.75, 2.99], "O115–Al126": [2.56, 2.32, 2.27, 2.26, 2.25, 2.25, 2.22], "O116–Al123": [2.0, 2.08, 2.3, 2.44, 2.49, 2.48, 2.56], "O116–H251": [2.47, 2.44, 2.32, 2.08, 1.67, 1.18, 1.01], "Al123–H251": [1.72, 1.69, 1.68, 1.69, 1.75, 1.92, 2.14]}}}, "hydrogen's_vibrations_in_r²SCAN": {"moving_atoms_with_all_others_held": ["H251"], "harmonic_modes_per_cm": {"start": [823, 971, 1427], "top": ["890i", 960, 1420], "end": [764, 1094, 2650]}, "zero_point_energy_to_add_eV": {"barrier": {"H": -0.052, "D": -0.037}, "reverse_barrier": {"H": -0.132, "D": -0.093}, "reaction_energy": {"H": 0.08, "D": 0.056}}}, "rates": {"about": "Estimates as (kT/h) exp(−barrier/kT), with any zero-point term above, and with no entropy or tunnelling. They are for atoms that already lie as at that end, so the supply of a reactant isn't in them. A barrier under 0.15 eV has none, nor has a path with no top between its ends, or an end that is held or that lies over a dip. The isotope ratio is from the harmonic partition functions of the modes above. An error of 0.1 eV is a factor of 18 at 125 °C, and of 6 at 400 °C.", "forward at 125 °C": {"log10_per_second": {"HSE06": -12.6, "HISS": -15.3, "r²SCAN": -13.6}, "spread_in_decades": 2.7, "rate_over_that_with_D_for_every_moving_H": 1.7}, "forward at 400 °C": {"log10_per_second": {"HSE06": -2.0, "HISS": -3.5, "r²SCAN": -2.6}, "spread_in_decades": 1.5, "rate_over_that_with_D_for_every_moving_H": 1.5}}, "electrons_in_HSE06": {"gap of amorphous HfO₂, eV": 5.55, "start": {"iao_charges": {"H251": -0.29, "Al123": 1.16, "Hf2": 1.54, "Hf15": 1.55, "O116": -0.91}, "localised orbitals over the valence edge of amorphous HfO₂": [{"eV": 5.54, "spin": "both", "filling": 0.0, "largest_shares": {"Hf2": 0.18, "H251": 0.09, "Hf15": 0.07, "Hf40": 0.06}}]}, "top": {"iao_charges": {"H251": 0.17, "Al123": 0.83, "Hf2": 1.45, "Hf15": 1.53, "O116": -0.85}, "localised orbitals over the valence edge of amorphous HfO₂": [{"eV": 2.46, "spin": "both", "filling": 1.0, "largest_shares": {"H251": 0.3, "Al123": 0.17, "O116": 0.12, "Hf2": 0.1}}, {"eV": 5.54, "spin": "both", "filling": 0.0, "largest_shares": {"Hf2": 0.16, "Hf15": 0.09, "Hf17": 0.07, "Hf40": 0.05}}]}, "end": {"iao_charges": {"H251": 0.33, "Al123": 0.7, "Hf2": 1.42, "Hf15": 1.51, "O116": -0.79}, "localised orbitals over the valence edge of amorphous HfO₂": [{"eV": 2.64, "spin": "both", "filling": 1.0, "largest_shares": {"Al123": 0.27, "H251": 0.18, "Hf2": 0.14, "O50": 0.06}}, {"eV": 5.5, "spin": "both", "filling": 0.0, "largest_shares": {"Hf2": 0.19, "Hf15": 0.1, "Hf17": 0.08, "O226": 0.05}}]}}, "ends_in_HSE06": {"start": [{"atom": "H251", "bonds_angstrom": {"Al123": 1.723, "Hf2": 2.201}, "bond_angles_degrees": [116.7]}, {"atom": "Al123", "bonds_angstrom": {"H251": 1.723, "O188": 1.79, "O100": 1.806, "O201": 1.935, "O116": 1.999}}, {"atom": "Hf2", "bonds_angstrom": {"O48": 1.979, "O226": 2.01, "O247": 2.074, "O210": 2.084, "H251": 2.201, "O50": 2.211}}, {"atom": "Hf15", "bonds_angstrom": {"O179": 1.932, "O50": 2.001, "O44": 2.018, "O103": 2.085, "O226": 2.134}}, {"atom": "O116", "bonds_angstrom": {"Al140": 1.74, "Al152": 1.826, "Al123": 1.999}, "bond_angles_degrees": [90.5, 112.3, 155.9]}], "end": [{"atom": "H251", "bonds_angstrom": {"O116": 0.998}}, {"atom": "Al123", "bonds_angstrom": {"O201": 1.83, "O188": 1.832, "O100": 1.852, "Hf2": 3.179}, "bond_angles_degrees": [77.8, 101.6, 101.9, 104.0, 107.8, 149.3]}, {"atom": "Hf2", "bonds_angstrom": {"O226": 2.01, "O48": 2.032, "O210": 2.093, "O247": 2.121, "O50": 2.192, "Al123": 3.179}}, {"atom": "Hf15", "bonds_angstrom": {"O179": 1.949, "O50": 2.004, "O44": 2.016, "O103": 2.091, "O226": 2.123}}, {"atom": "O116", "bonds_angstrom": {"H251": 0.998, "Al140": 1.765, "Al152": 1.893}, "bond_angles_degrees": [110.1, 114.3, 121.4]}]}, "near_atoms_in_HSE06_angstrom": {"start": {"H251": [-0.79, 0.1, -1.1], "O116": [0.27, 0.04, 1.12], "Al123": [-1.4, 0.82, 0.34], "Al152": [0.82, 1.7, 1.64], "O247": [2.03, 0.64, -1.32], "O100": [-0.52, 2.37, 0.57], "Al140": [1.29, -1.22, 1.75], "O188": [-2.15, 0.0, 1.75], "Hf2": [0.43, 1.4, -2.4], "O228": [2.49, -1.24, 0.47], "Al131": [2.44, -1.1, -1.32], "Al159": [-2.55, -1.75, 1.29], "O191": [2.67, 1.48, 1.35], "O50": [-1.73, 1.38, -2.87], "O245": [-3.35, -1.01, -0.28], "O119": [0.25, 1.53, 3.3], "O201": [-2.96, 1.65, -0.43], "O226": [0.14, 0.01, -3.83], "Al149": [-1.85, 0.4, 3.47], "O78": [1.13, -3.03, 2.0], "O210": [-0.4, 3.29, -2.14], "Hf15": [-1.88, -0.54, -3.41], "O63": [1.76, -0.95, 3.49], "Al158": [-4.31, 0.46, -0.58], "Hf17": [-2.51, 3.12, -1.94], "O115": [1.21, -5.1, 3.9], "Al126": [2.82, 4.4, 5.3]}, "top, those over 0.1 Å from the start": {"H251": [0.0, 0.0, 0.0], "O116": [0.43, -0.04, 1.12], "Al123": [-1.64, 0.95, 0.19], "O100": [-0.63, 2.39, 0.69], "Al140": [1.4, -1.32, 1.8], "O188": [-2.07, 0.05, 1.7], "Hf2": [0.36, 1.35, -2.3], "O50": [-1.78, 1.3, -2.72], "O201": [-3.15, 1.75, -0.44], "Al149": [-1.75, 0.44, 3.44], "O78": [1.18, -3.12, 2.07], "O115": [1.3, -5.18, 4.08], "Al126": [2.72, 4.48, 5.22]}, "end, those over 0.1 Å from the start": {"H251": [0.25, -0.16, 0.24], "O116": [0.46, -0.08, 1.21], "Al123": [-1.63, 0.93, 0.12], "O100": [-0.62, 2.37, 0.69], "Al140": [1.48, -1.37, 1.84], "O188": [-2.05, 0.04, 1.67], "Hf2": [0.34, 1.37, -2.33], "O119": [0.22, 1.43, 3.29], "O201": [-3.16, 1.75, -0.48], "Al149": [-1.75, 0.43, 3.42], "O78": [1.21, -3.14, 2.09], "Al158": [-4.42, 0.48, -0.63], "O115": [1.32, -5.2, 4.11], "Al126": [2.71, 4.48, 5.22]}}, "run_times": ["r²SCAN relaxation in our DFT code (250 atoms): 68 s on 16 vCPUs (AMD EPYC).", "r²SCAN single point with a search for lower states in our DFT code, 4 runs (250 atoms): 233 to 536 s each on 16 vCPUs (AMD EPYC, Intel Xeon).", "sketches of the reaction's routes from a model of springs: 4 s on 2 vCPUs (AMD EPYC).", "searches for saddles and their ends with a learned potential, and not DFT (250 atoms): 20 s on one shared H100.", "r²SCAN single point in our DFT code, 4 runs (250 atoms): 47 to 103 s each on 16 vCPUs (AMD EPYC, Intel Xeon).", "r²SCAN relaxation of a reaction's end in our DFT code, 4 runs (250 atoms): 136 to 380 s each on 16 vCPUs (AMD EPYC, Intel Xeon).", "r²SCAN elastic band in our DFT code (250 atoms): 832 s on 16 vCPUs (AMD EPYC).", "HSE06 relaxation in our DFT code (250 atoms): 497 s on 16 vCPUs (AMD EPYC).", "HSE06 single point with a search for lower states in our DFT code, 4 runs (250 atoms): 44 to 52 s each on one H200.", "HSE06 relaxation of a reaction's end in our DFT code, 2 runs (250 atoms): 15 to 16 s each on one H200.", "HSE06 elastic band in our DFT code (250 atoms): 83 s on one H200.", "HISS single point with a search for lower states in our DFT code, 4 runs (250 atoms): 62 to 88 s each on one H200.", "r²SCAN displacements of hydrogen in our DFT code, 3 runs (250 atoms): 180 to 329 s each on 16 vCPUs (AMD EPYC, Intel Xeon)."]}